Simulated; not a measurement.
{"formula": "TaV2AuN", "space_group": "P4/mmm", "property": "magnetic ground state among collinear orders", "method": {"name": "r²SCAN", "program": "dft", "known_error": "On metals of V to Ni other than oxides and halides in our tests, it told rightly whether a magnet has a net moment or is an antiferromagnet in 82 of 96, made strong magnets' net moments 14% too large on average, and gave moments to 13 of 22 that have no magnetic order. Its competing phases and elements may have used any of our builds. Put on one zero, their energies agreed within 0.13 meV per atom in nine of ten, but about one magnetic run in fifty ended in another state."}, "notes": ["The moments are spins alone, and a site's is that within a sphere whose radius is about 0.4 of its atom's shortest bond.", "The values with spin–orbit coupling rest on a further run, with no atom moved and the spins started along c. All the others leave it out.", "Plain r²SCAN's moments in the antiferromagnetic metals that we tested were about right where the measured ones are large, but 1 to 2 μB too high where those are about 2 μB or less. Plain r²SCAN also gives moments, small or large, to many metals that have no magnetic order."], "caution": "Some of these results are doubtful; see the notes after them.", "structure": {"cell": {"a": 4.038, "c": 4.197}, "sites": [["Ta", "1a", 0, 0, 0], ["V", "2e", 0, 0.5, 0.5], ["Au", "1c", 0.5, 0.5, 0], ["N", "1b", 0, 0, 0.5]], "relaxed_in": "r²SCAN", "starting_structure": "a calculated one from the Alexandria database"}, "values": {"magnetic_order": "antiferromagnetic", "kind_of_order_is_decided_in_this_method": true, "net_moment_μB_per_formula_unit": 0.0, "site_moments_μB": {"V": [1.41, -1.41]}, "with_spin_orbit": {"sizes_of_spin_moments_μB": {"V": 1.4}}, "without_it_on_the_same_k_points": {"sizes_of_spin_moments_μB": {"V": 1.4}}, "list_of_orders": [{"order": "the ground state's order (spins opposed in half of the V–V pairs at 2.86 Å, all of the other V–V pairs at 4.05 Å, all of the bridged V–V pairs at 4.05 Å and none of the V–V pairs at 4.16 Å)", "energy_meV_per_magnetic_atom": -123}, {"order": "spins opposed in all of the V–V pairs at 2.86 Å, none of the other V–V pairs at 4.05 Å, none of the bridged V–V pairs at 4.05 Å and none of the V–V pairs at 4.16 Å", "energy_meV_per_magnetic_atom": -67}, {"order": "spins opposed in all of the V–V pairs at 2.86 Å, none of the other V–V pairs at 4.05 Å, none of the bridged V–V pairs at 4.05 Å and all of the V–V pairs at 4.16 Å", "energy_meV_per_magnetic_atom": -45}, {"order": "parallel spins", "energy_meV_per_magnetic_atom": 0}]}, "ground_state": {"method": "r²SCAN", "program": "dft", "energy_above_hull_meV_per_atom": 20}, "notes_on_the_results": {"notes": ["By their coarse meshes of k-points, the list's energies can be several meV off.", "Spins are opposed in half of the V–V pairs at 2.85 Å and in all at 4.04 Å. The spins form alternating (110) layers, 2.9 Å apart. The pairs that N bridges at over 140° are V–N–V at 4.04 Å (180°), all opposed.", "This is the lowest state found from nine collinear starts. The list's distances and energies, per V, are from rougher runs with fewer k-points, on the structure relaxed from parallel spins. With the two compared states relaxed and with the full k-points, this state lies 130 meV per V below parallel spins. The list leaves out further states, from −32 up.", "In its magnetic order, a distortion strains the crystal by up to 0.7%, which is averaged out in the structure that is given."]}}